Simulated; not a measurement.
{"formula": "Ca4Mg4Fe3H22", "space_group": "P-43m", "property": "effective masses", "method": {"name": "r²SCAN without spin–orbit coupling or phonons, as the bare bands' conductivity masses, averaged over each edge's carriers at 300 K", "program": "The DFT code and BoltzTraP2 26.3.1"}, "notes": ["The distance to the next band is the least at one k-point, among the states within 0.1 eV of the edge.", "The remaining notes are on the crystal's structure and ground state.", "The gap in r²SCAN is typically 20 to 30% too narrow, by our tests."], "caution": "Some of these results are doubtful; see the notes after them.", "structure": {"cell": {"a": 6.635}, "sites": [["Ca", "4e", 0.2075, 0.2075, 0.2075], ["Mg", "4e", 0.711, 0.711, 0.711], ["Fe", "3c", 0, 0.5, 0.5], ["H", "4e", 0.8712, 0.8712, 0.8712], ["H", "6g", 0.2363, 0.5, 0.5], ["H", "12h", 0.263, 0.5, 0]], "relaxed_in": "r²SCAN", "starting_structure": "a calculated one from the Materials Project"}, "values": {"electron_mass_mₑ": 0.94, "electron_density_of_states_mass_mₑ": 0.93, "effective_density_of_conduction_states_at_300_K_per_cm3": 2.3e+19, "conduction_bottom_at": "Γ", "distance_to_the_next_conduction_band_eV": 0.16, "hole_mass_mₑ": 12, "hole_density_of_states_mass_mₑ": 24, "effective_density_of_valence_states_at_300_K_per_cm3": 2.9e+21, "valence_top_at": "Γ", "distance_to_the_next_valence_band_eV": 0.0}, "ground_state": {"method": "r²SCAN", "program": "dft", "energy_above_hull_meV_per_atom": 0, "magnetic_order": "none"}, "notes_on_the_results": {"notes": ["Three bands meet at the valence top.", "The gap of these bands, 2.00 eV, is well under HSE06's with spin–orbit coupling, 3.80, but HSE06 can overstate the gaps of such compounds, so either may be the nearer."], "on_the_method": {"known_error": "We have no test on bands as narrow as its holes', whose masses depend strongly on the functional, and whose real carriers often hop as small polarons."}}, "run_times": {"this_property": ["r²SCAN single point with band energies (33 atoms, 32 k-points, bands at 19 k-points): 15 s on 4 vCPUs (AMD EPYC).", "r²SCAN single point with band energies, 4 runs (33 atoms, 32 k-points): from 14 s (bands at 89 k-points) to 57 s (bands at 320 k-points) on 16 vCPUs (AMD EPYC), summing to 1.9 min.", "BoltzTraP2, band interpolation and Boltzmann transport (33 atoms, 12 bands, 187 irreducible k-points): 4 s on 4 vCPUs (AMD EPYC).", "Together these used 32 vCPU-minutes."]}}